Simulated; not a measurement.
{"material": "amorphous La₀.₈Ga₀.₂O₁.₅ on 4H-SiC", "family": "amorphous insulators on GaN and silicon carbide", "design": {"channel": "4H-SiC", "host": "La", "guest": "Ga", "share": 0.2, "nitrogen": 0}, "what": "one periodic stack of amorphous La₀.₈Ga₀.₂O₁.₅ and 4H-SiC(0001), with two interfaces", "formula": "Ga7La29C120H24O66Si120", "method": "Quenched from the melt with the learned potential PET-MAD, and partly relaxed in r²SCAN with the channel's inner planes held. The barriers use this stack's line-up, HSE06 edges for the channel, and dielectric-dependent PBE0 edges for the vibrating glass. The channel is two mirrored halves, whose backs are capped with hydrogen and face each other across a gap.", "check_against_measurements": {"summary": "Barriers for holes were compared with 18 photoemission values from three groups, mostly of simple oxides on GaN. A change of insulator within one group's values was 0.63 eV off, against 1.03 eV for predicting no change, but among the metal oxides alone it was hardly better than predicting no change. Barriers for electrons failed the same check (1.6 eV off, no better than no change), and oxynitrides, the interface's own dipole and the other properties are unchecked.", "properties": {"barrier for holes": {"bar": "missed, with an error in a change of 0.63 eV, where 0.5 was allowed and predicting no change gives 1.03", "least_change_taken_as_resolved": "0.65 eV"}}, "failed": {"barrier for electrons": "an error in a change of 1.63 eV, against a bar of 0.50 and 1.60 for predicting no change"}}, "known_limit": "Against 12 measured cases on GaN and SiC, ten of this method's conduction edges were within about 0.8 eV, as often high as low. MgO's was about 3 eV too low, and that of an oxide of Al and Ti 1.5 eV too high. So a change in the barrier for electrons between insulators was no better than predicting none.", "caveats": ["By our own rule, a cell is partly crystallised if its cations' strongest Bragg peak is over half a perfect crystal's. Glassy ones have 0.15 to 0.4 of it, and some lie between.", "The hybrid's gaps of these glasses can miss those of real films by about 2 eV either way. Silica's is 9.9 eV against a measured 8.9 (Afanas'ev and Stesmans, 2000), and MgO's barriers on GaN are 2.3 eV for holes and 0.1 for electrons, against a measured 1.2 and 2.8 (Supardan and colleagues, 2019)."], "quench_ps": 13.8, "partly_crystallised": false, "strongest_bragg_peak_of_the_cations": 0.369, "barriers_ev": {"electrons": -0.463, "holes": 2.495}, "r2scan_gap_at_one_k_point_ev": 2.306, "largest_force_left_ev_angstrom": 0.275, "structure_from_learned_potential": {"lattice_angstrom": [[9.228, 5.328, 0.0], [-9.228, 5.328, 0.0], [0.0, 0.0, 46.052]], "sites_fractional": [["Si", 0.9942, 0.4953, 0.5961], ["Si", 0.1649, 0.8325, 0.5968], ["Si", 0.9962, 0.9955, 0.5963], ["Si", 0.1703, 0.3386, 0.5955], ["Si", 0.3323, 0.6684, 0.5967], ["Si", 0.3307, 0.1705, 0.5945], ["Si", 0.5023, 0.5082, 0.5934], ["Si", 0.6682, 0.8348, 0.5953], ["Si", 0.4999, 0.0029, 0.5955], ["Si", 0.6576, 0.3349, 0.5947], ["Si", 0.8334, 0.6634, 0.5933], ["Si", 0.8329, 0.1689, 0.5961], ["C", 0.164, 0.6653, 0.5831], ["C", 0.332, 0.001, 0.5825], ["C", 0.1621, 0.1661, 0.5821], ["C", 0.3333, 0.5049, 0.5813], ["C", 0.4997, 0.8346, 0.5825], ["C", 0.4953, 0.3365, 0.5804], ["C", 0.6703, 0.6716, 0.5804], ["C", 0.8328, 0.0014, 0.5822], ["C", 0.6653, 0.169, 0.5823], ["C", 0.8299, 0.4957, 0.5809], ["C", 0.001, 0.8333, 0.5817], ["C", 0.0002, 0.3334, 0.5819], ["Si", 0.1661, 0.6663, 0.5412], ["Si", 0.3329, 0.9999, 0.5408], ["Si", 0.1654, 0.1664, 0.5407], ["Si", 0.3328, 0.501, 0.5404], ["Si", 0.4998, 0.8333, 0.5408], ["Si", 0.4991, 0.3338, 0.5399], ["Si", 0.6674, 0.6679, 0.5399], ["Si", 0.8334, 0.0003, 0.5408], ["Si", 0.6665, 0.167, 0.5408], ["Si", 0.8328, 0.4988, 0.5402], ["Si", 0.0007, 0.8337, 0.5405], ["Si", 0.0, 0.3333, 0.5408], ["C", 0.1667, 0.5, 0.5268], ["C", 0.3333, 0.8333, 0.5268], ["C", 0.1667, 1.0, 0.5268], ["C", 0.3333, 0.3333, 0.5268], ["C", 0.5, 0.6667, 0.5268], ["C", 0.5, 0.1667, 0.5268], ["C", 0.6667, 0.5, 0.5268], ["C", 0.8333, 0.8333, 0.5268], ["C", 0.6667, 1.0, 0.5268], ["C", 0.8333, 0.3333, 0.5268], ["C", 0.0, 0.6667, 0.5268], ["C", 0.0, 0.1667, 0.5268], ["Si", 0.1667, 0.5, 0.4857], ["Si", 0.3333, 0.8333, 0.4857], ["Si", 0.1667, 1.0, 0.4857], ["Si", 0.3333, 0.3333, 0.4857], ["Si", 0.5, 0.6667, 0.4857], ["Si", 0.5, 0.1667, 0.4857], ["Si", 0.6667, 0.5, 0.4857], ["Si", 0.8333, 0.8333, 0.4857], ["Si", 0.6667, 1.0, 0.4857], ["Si", 0.8333, 0.3333, 0.4857], ["Si", 0.0, 0.6667, 0.4857], ["Si", 0.0, 0.1667, 0.4857], ["C", 0.1667, 0.6667, 0.472], ["C", 0.3333, 0.0, 0.472], ["C", 0.1667, 0.1667, 0.472], ["C", 0.3333, 0.5, 0.472], ["C", 0.5, 0.8333, 0.472], ["C", 0.5, 0.3333, 0.472], ["C", 0.6667, 0.6667, 0.472], ["C", 0.8333, 0.0, 0.472], ["C", 0.6667, 0.1667, 0.472], ["C", 0.8333, 0.5, 0.472], ["C", 0.0, 0.8333, 0.472], ["C", 0.0, 0.3333, 0.472], ["Si", 0.1667, 0.6667, 0.431], ["Si", 0.3333, 0.0, 0.431], ["Si", 0.1667, 0.1667, 0.431], ["Si", 0.3333, 0.5, 0.431], ["Si", 0.5, 0.8333, 0.431], ["Si", 0.5, 0.3333, 0.431], ["Si", 0.6667, 0.6667, 0.431], ["Si", 0.8333, 0.0, 0.431], ["Si", 0.6667, 0.1667, 0.431], ["Si", 0.8333, 0.5, 0.431], ["Si", 0.0, 0.8333, 0.431], ["Si", 0.0, 0.3333, 0.431], ["C", 1.0, 0.5, 0.4175], ["C", 0.1667, 0.8333, 0.4175], ["C", 0.0, 0.0, 0.4175], ["C", 0.1667, 0.3333, 0.4175], ["C", 0.3333, 0.6667, 0.4175], ["C", 0.3333, 0.1667, 0.4175], ["C", 0.5, 0.5, 0.4175], ["C", 0.6667, 0.8333, 0.4175], ["C", 0.5, 1.0, 0.4175], ["C", 0.6667, 0.3333, 0.4175], ["C", 0.8333, 0.6667, 0.4175], ["C", 0.8333, 0.1667, 0.4175], ["Si", 1.0, 0.5, 0.3764], ["Si", 0.1667, 0.8333, 0.3764], ["Si", 0.0, 0.0, 0.3764], ["Si", 0.1667, 0.3333, 0.3764], ["Si", 0.3333, 0.6667, 0.3764], ["Si", 0.3333, 0.1667, 0.3764], ["Si", 0.5, 0.5, 0.3764], ["Si", 0.6667, 0.8333, 0.3764], ["Si", 0.5, 1.0, 0.3764], ["Si", 0.6667, 0.3333, 0.3764], ["Si", 0.8333, 0.6667, 0.3764], ["Si", 0.8333, 0.1667, 0.3764], ["C", 0.1667, 0.6667, 0.3627], ["C", 0.3333, 0.0, 0.3627], ["C", 0.1667, 0.1667, 0.3627], ["C", 0.3333, 0.5, 0.3627], ["C", 0.5, 0.8333, 0.3627], ["C", 0.5, 0.3333, 0.3627], ["C", 0.6667, 0.6667, 0.3627], ["C", 0.8333, 0.0, 0.3627], ["C", 0.6667, 0.1667, 0.3627], ["C", 0.8333, 0.5, 0.3627], ["C", 0.0, 0.8333, 0.3627], ["C", 0.0, 0.3333, 0.3627], ["H", 0.1667, 0.6667, 0.3394], ["H", 0.3333, 0.0, 0.3394], ["H", 0.1667, 0.1667, 0.3394], ["H", 0.3333, 0.5, 0.3394], ["H", 0.5, 0.8333, 0.3394], ["H", 0.5, 0.3333, 0.3394], ["H", 0.6667, 0.6667, 0.3394], ["H", 0.8333, 0.0, 0.3394], ["H", 0.6667, 0.1667, 0.3394], ["H", 0.8333, 0.5, 0.3394], ["H", 0.0, 0.8333, 0.3394], ["H", 0.0, 0.3333, 0.3394], ["Si", 0.9975, 0.5024, 0.0028], ["Si", 0.1683, 0.8357, 0.0033], ["Si", 0.0061, 0.0031, 0.9989], ["Si", 0.1672, 0.3368, 0.9988], ["Si", 0.3281, 0.6662, 0.9998], ["Si", 0.3363, 0.1718, 0.9997], ["Si", 0.5014, 0.5094, 0.9997], ["Si", 0.6703, 0.8393, 0.9999], ["Si", 0.4986, 0.0002, 0.9978], ["Si", 0.666, 0.341, 0.0003], ["Si", 0.8312, 0.6699, 0.0002], ["Si", 0.8326, 0.1706, 0.9977], ["C", 0.1657, 0.6679, 0.0152], ["C", 0.3359, 0.0043, 0.0134], ["C", 0.1688, 0.1704, 0.0129], ["C", 0.3321, 0.5023, 0.0135], ["C", 0.4993, 0.8347, 0.0126], ["C", 0.4991, 0.3394, 0.0135], ["C", 0.6682, 0.6721, 0.0136], ["C", 0.8379, 0.0059, 0.0124], ["C", 0.6652, 0.169, 0.0121], ["C", 0.8323, 0.5047, 0.0146], ["C", 0.9995, 0.8352, 0.014], ["C", 0.9992, 0.3347, 0.0129], ["Si", 0.1668, 0.6666, 0.0556], ["Si", 0.3346, 0.0014, 0.0547], ["Si", 0.1671, 0.1675, 0.0543], ["Si", 0.333, 0.5001, 0.0545], ["Si", 0.4999, 0.8337, 0.0541], ["Si", 0.4995, 0.3343, 0.0546], ["Si", 0.6669, 0.6675, 0.0547], ["Si", 0.8344, 0.0014, 0.054], ["Si", 0.6664, 0.1666, 0.0538], ["Si", 0.8328, 0.5009, 0.0552], ["Si", 0.9993, 0.8336, 0.055], ["Si", 0.9996, 0.3328, 0.0544], ["C", 0.1667, 0.5, 0.0682], ["C", 0.3333, 0.8333, 0.0682], ["C", 0.1667, 1.0, 0.0682], ["C", 0.3333, 0.3333, 0.0682], ["C", 0.5, 0.6667, 0.0682], ["C", 0.5, 0.1667, 0.0682], ["C", 0.6667, 0.5, 0.0682], ["C", 0.8333, 0.8333, 0.0682], ["C", 0.6667, 1.0, 0.0682], ["C", 0.8333, 0.3333, 0.0682], ["C", 0.0, 0.6667, 0.0682], ["C", 0.0, 0.1667, 0.0682], ["Si", 0.1667, 0.5, 0.1093], ["Si", 0.3333, 0.8333, 0.1093], ["Si", 0.1667, 1.0, 0.1093], ["Si", 0.3333, 0.3333, 0.1093], ["Si", 0.5, 0.6667, 0.1093], ["Si", 0.5, 0.1667, 0.1093], ["Si", 0.6667, 0.5, 0.1093], ["Si", 0.8333, 0.8333, 0.1093], ["Si", 0.6667, 1.0, 0.1093], ["Si", 0.8333, 0.3333, 0.1093], ["Si", 0.0, 0.6667, 0.1093], ["Si", 0.0, 0.1667, 0.1093], ["C", 0.1667, 0.6667, 0.123], ["C", 0.3333, 0.0, 0.123], ["C", 0.1667, 0.1667, 0.123], ["C", 0.3333, 0.5, 0.123], ["C", 0.5, 0.8333, 0.123], ["C", 0.5, 0.3333, 0.123], ["C", 0.6667, 0.6667, 0.123], ["C", 0.8333, 0.0, 0.123], ["C", 0.6667, 0.1667, 0.123], ["C", 0.8333, 0.5, 0.123], ["C", 0.0, 0.8333, 0.123], ["C", 0.0, 0.3333, 0.123], ["Si", 0.1667, 0.6667, 0.164], ["Si", 0.3333, 0.0, 0.164], ["Si", 0.1667, 0.1667, 0.164], ["Si", 0.3333, 0.5, 0.164], ["Si", 0.5, 0.8333, 0.164], ["Si", 0.5, 0.3333, 0.164], ["Si", 0.6667, 0.6667, 0.164], ["Si", 0.8333, 0.0, 0.164], ["Si", 0.6667, 0.1667, 0.164], ["Si", 0.8333, 0.5, 0.164], ["Si", 0.0, 0.8333, 0.164], ["Si", 0.0, 0.3333, 0.164], ["C", 1.0, 0.5, 0.1776], ["C", 0.1667, 0.8333, 0.1776], ["C", 0.0, 0.0, 0.1776], ["C", 0.1667, 0.3333, 0.1776], ["C", 0.3333, 0.6667, 0.1776], ["C", 0.3333, 0.1667, 0.1776], ["C", 0.5, 0.5, 0.1776], ["C", 0.6667, 0.8333, 0.1776], ["C", 0.5, 1.0, 0.1776], ["C", 0.6667, 0.3333, 0.1776], ["C", 0.8333, 0.6667, 0.1776], ["C", 0.8333, 0.1667, 0.1776], ["Si", 1.0, 0.5, 0.2187], ["Si", 0.1667, 0.8333, 0.2187], ["Si", 0.0, 0.0, 0.2187], ["Si", 0.1667, 0.3333, 0.2187], ["Si", 0.3333, 0.6667, 0.2187], ["Si", 0.3333, 0.1667, 0.2187], ["Si", 0.5, 0.5, 0.2187], ["Si", 0.6667, 0.8333, 0.2187], ["Si", 0.5, 1.0, 0.2187], ["Si", 0.6667, 0.3333, 0.2187], ["Si", 0.8333, 0.6667, 0.2187], ["Si", 0.8333, 0.1667, 0.2187], ["C", 0.1667, 0.6667, 0.2324], ["C", 0.3333, 0.0, 0.2324], ["C", 0.1667, 0.1667, 0.2324], ["C", 0.3333, 0.5, 0.2324], ["C", 0.5, 0.8333, 0.2324], ["C", 0.5, 0.3333, 0.2324], ["C", 0.6667, 0.6667, 0.2324], ["C", 0.8333, 0.0, 0.2324], ["C", 0.6667, 0.1667, 0.2324], ["C", 0.8333, 0.5, 0.2324], ["C", 0.0, 0.8333, 0.2324], ["C", 0.0, 0.3333, 0.2324], ["H", 0.1667, 0.6667, 0.2556], ["H", 0.3333, 0.0, 0.2556], ["H", 0.1667, 0.1667, 0.2556], ["H", 0.3333, 0.5, 0.2556], ["H", 0.5, 0.8333, 0.2556], ["H", 0.5, 0.3333, 0.2556], ["H", 0.6667, 0.6667, 0.2556], ["H", 0.8333, 0.0, 0.2556], ["H", 0.6667, 0.1667, 0.2556], ["H", 0.8333, 0.5, 0.2556], ["H", 0.0, 0.8333, 0.2556], ["H", 0.0, 0.3333, 0.2556], ["La", 0.8458, 0.9363, 0.7568], ["O", 0.8345, 0.6513, 0.6282], ["O", 0.3703, 0.7996, 0.866], ["La", 0.0934, 0.206, 0.807], ["O", 0.0463, 0.7173, 0.9133], ["O", 0.0745, 0.1912, 0.7555], ["La", 0.8591, 0.2833, 0.8641], ["La", 0.0313, 0.18, 0.6604], ["O", 0.8466, 0.3958, 0.9056], ["La", 0.7692, 0.316, 0.6643], ["O", 0.1915, 0.8534, 0.6995], ["O", 0.2747, 0.3025, 0.8696], ["O", 0.5065, 0.531, 0.9643], ["O", 0.1641, 0.7074, 0.8069], ["O", 0.259, 0.4812, 0.8117], ["O", 0.5568, 0.5164, 0.8448], ["O", 0.9076, 0.7792, 0.7334], ["O", 0.7565, 0.1278, 0.7543], ["O", 0.602, 0.6069, 0.691], ["O", 0.9052, 0.2454, 0.6932], ["La", 0.2225, 0.9854, 0.9298], ["O", 0.5068, 0.8666, 0.6877], ["O", 0.3282, 0.1778, 0.63], ["O", 0.3087, 0.6593, 0.9646], ["O", 0.1876, 0.9852, 0.7662], ["La", 0.7686, 0.8757, 0.8468], ["La", 0.1136, 0.6395, 0.6687], ["La", 0.7348, 0.306, 0.7891], ["O", 0.3879, 0.8245, 0.753], ["La", 0.6414, 0.2089, 0.9312], ["O", 0.896, 0.9554, 0.8036], ["La", 0.7625, 0.5941, 0.9038], ["O", 0.4903, 0.9917, 0.9619], ["O", 0.708, 0.5278, 0.7912], ["Ga", 0.3222, 0.083, 0.7943], ["O", 0.5554, 0.3736, 0.9031], ["Ga", 0.1099, 0.5211, 0.8168], ["O", 0.4164, 0.0634, 0.8935], ["Ga", 0.0006, 0.6751, 0.9517], ["O", 0.0094, 0.2379, 0.905], ["O", 0.871, 0.7003, 0.8532], ["Ga", 0.0926, 0.1669, 0.8798], ["O", 0.6665, 0.8354, 0.632], ["La", 0.4923, 0.7766, 0.9326], ["O", 0.5002, 0.9977, 0.632], ["La", 0.4888, 0.5369, 0.7904], ["La", 0.37, 0.5713, 0.8601], ["O", 0.837, 0.6729, 0.9635], ["O", 0.8307, 0.1731, 0.9618], ["O", 0.5465, 0.7538, 0.8221], ["O", 0.3333, 0.5496, 0.9099], ["Ga", 0.5175, 0.9859, 0.8734], ["La", 0.1192, 0.7526, 0.7455], ["La", 0.5475, 0.039, 0.7286], ["La", 0.7241, 0.5532, 0.7307], ["O", 0.3434, 0.2619, 0.8025], ["O", 0.9575, 0.1254, 0.8509], ["Ga", 0.5112, 0.8411, 0.6483], ["La", 0.9928, 0.3466, 0.7361], ["O", 0.9927, 0.5123, 0.9669], ["O", 0.3403, 0.1727, 0.9636], ["O", 0.6647, 0.0245, 0.9001], ["O", 0.2314, 0.1942, 0.6875], ["O", 0.528, 0.212, 0.6969], ["O", 0.8818, 0.4733, 0.7523], ["O", 0.6794, 0.8473, 0.9643], ["La", 0.37, 0.369, 0.9323], ["O", 0.6322, 0.334, 0.6299], ["O", 0.1697, 0.3412, 0.9632], ["O", 0.1748, 0.5675, 0.7153], ["O", 0.6173, 0.73, 0.7545], ["O", 0.6248, 0.0657, 0.8397], ["O", 0.9818, 0.4832, 0.6317], ["La", 0.088, 0.4552, 0.9275], ["O", 0.1659, 0.8312, 0.6328], ["La", 0.8637, 0.0053, 0.9301], ["O", 0.4954, 0.118, 0.7765], ["La", 0.1347, 0.7785, 0.8571], ["O", 0.1651, 0.8262, 0.9675], ["O", 0.8359, 0.1739, 0.6317], ["La", 0.8125, 0.7546, 0.6643], ["O", 0.1862, 0.3512, 0.6311], ["O", 0.0229, 0.999, 0.9633], ["O", 0.4276, 0.4376, 0.7419], ["Ga", 0.7361, 0.55, 0.8309], ["La", 0.4585, 0.2552, 0.8566], ["O", 0.8658, 0.5575, 0.6866], ["La", 0.4329, 0.6572, 0.7204], ["O", 0.3405, 0.6841, 0.6332], ["La", 0.3229, 0.0222, 0.665], ["O", 0.7186, 0.373, 0.8403], ["O", 0.514, 0.532, 0.6281], ["O", 0.6961, 0.7685, 0.8995], ["O", 0.3072, 0.9989, 0.8302], ["O", 0.9572, 0.3406, 0.8071], ["La", 0.4522, 0.3837, 0.6631], ["O", 0.9822, 0.979, 0.6322], ["La", 0.4392, 0.8775, 0.8045], ["La", 0.2786, 0.197, 0.7352], ["O", 0.0945, 0.5278, 0.8576], ["O", 0.6654, 0.3601, 0.9657], ["O", 0.0656, 0.0001, 0.8965]]}, "structure_after_r2scan": {"lattice_angstrom": [[9.228, 5.328, 0.0], [-9.228, 5.328, 0.0], [0.0, 0.0, 46.052]], "sites_fractional": [["Si", 0.9928, 0.4921, 0.5956], ["Si", 0.1642, 0.8286, 0.597], ["Si", 0.9964, 0.9928, 0.5951], ["Si", 0.1691, 0.3406, 0.5946], ["Si", 0.3327, 0.6665, 0.5956], ["Si", 0.3299, 0.1684, 0.5952], ["Si", 0.5006, 0.5042, 0.5943], ["Si", 0.6677, 0.8327, 0.5931], ["Si", 0.5016, 0.0008, 0.5955], ["Si", 0.6608, 0.3323, 0.595], ["Si", 0.8322, 0.6625, 0.5946], ["Si", 0.8374, 0.165, 0.5949], ["C", 0.1637, 0.6627, 0.5828], ["C", 0.3325, 0.9992, 0.5831], ["C", 0.1624, 0.166, 0.5823], ["C", 0.335, 0.5038, 0.5808], ["C", 0.4993, 0.8335, 0.5817], ["C", 0.4965, 0.3337, 0.5812], ["C", 0.6684, 0.6674, 0.5806], ["C", 0.8335, 0.9979, 0.5808], ["C", 0.6676, 0.1666, 0.5824], ["C", 0.8296, 0.4962, 0.5813], ["C", 0.0006, 0.8299, 0.5817], ["C", 0.9998, 0.3324, 0.5807], ["Si", 0.1658, 0.6656, 0.5411], ["Si", 0.333, 0.9997, 0.5411], ["Si", 0.1654, 0.1664, 0.5408], ["Si", 0.3335, 0.5009, 0.5402], ["Si", 0.4995, 0.8332, 0.5404], ["Si", 0.4993, 0.3335, 0.5404], ["Si", 0.6672, 0.6667, 0.5401], ["Si", 0.8337, 0.9998, 0.5401], ["Si", 0.6668, 0.1667, 0.5408], ["Si", 0.8326, 0.4991, 0.5405], ["Si", 0.0004, 0.8326, 0.5407], ["Si", 0.9999, 0.3332, 0.5403], ["C", 0.1667, 0.5, 0.5268], ["C", 0.3333, 0.8333, 0.5268], ["C", 0.1667, 1.0, 0.5268], ["C", 0.3333, 0.3333, 0.5268], ["C", 0.5, 0.6667, 0.5268], ["C", 0.5, 0.1667, 0.5268], ["C", 0.6667, 0.5, 0.5268], ["C", 0.8333, 0.8333, 0.5268], ["C", 0.6667, 1.0, 0.5268], ["C", 0.8333, 0.3333, 0.5268], ["C", 0.0, 0.6667, 0.5268], ["C", 0.0, 0.1667, 0.5268], ["Si", 0.1667, 0.5, 0.4857], ["Si", 0.3333, 0.8333, 0.4857], ["Si", 0.1667, 1.0, 0.4857], ["Si", 0.3333, 0.3333, 0.4857], ["Si", 0.5, 0.6667, 0.4857], ["Si", 0.5, 0.1667, 0.4857], ["Si", 0.6667, 0.5, 0.4857], ["Si", 0.8333, 0.8333, 0.4857], ["Si", 0.6667, 1.0, 0.4857], ["Si", 0.8333, 0.3333, 0.4857], ["Si", 0.0, 0.6667, 0.4857], ["Si", 0.0, 0.1667, 0.4857], ["C", 0.1667, 0.6667, 0.472], ["C", 0.3333, 0.0, 0.472], ["C", 0.1667, 0.1667, 0.472], ["C", 0.3333, 0.5, 0.472], ["C", 0.5, 0.8333, 0.472], ["C", 0.5, 0.3333, 0.472], ["C", 0.6667, 0.6667, 0.472], ["C", 0.8333, 0.0, 0.472], ["C", 0.6667, 0.1667, 0.472], ["C", 0.8333, 0.5, 0.472], ["C", 0.0, 0.8333, 0.472], ["C", 0.0, 0.3333, 0.472], ["Si", 0.1667, 0.6667, 0.431], ["Si", 0.3333, 0.0, 0.431], ["Si", 0.1667, 0.1667, 0.431], ["Si", 0.3333, 0.5, 0.431], ["Si", 0.5, 0.8333, 0.431], ["Si", 0.5, 0.3333, 0.431], ["Si", 0.6667, 0.6667, 0.431], ["Si", 0.8333, 0.0, 0.431], ["Si", 0.6667, 0.1667, 0.431], ["Si", 0.8333, 0.5, 0.431], ["Si", 0.0, 0.8333, 0.431], ["Si", 0.0, 0.3333, 0.431], ["C", 1.0, 0.5, 0.4175], ["C", 0.1667, 0.8333, 0.4175], ["C", 0.0, 0.0, 0.4175], ["C", 0.1667, 0.3333, 0.4175], ["C", 0.3333, 0.6667, 0.4175], ["C", 0.3333, 0.1667, 0.4175], ["C", 0.5, 0.5, 0.4175], ["C", 0.6667, 0.8333, 0.4175], ["C", 0.5, 1.0, 0.4175], ["C", 0.6667, 0.3333, 0.4175], ["C", 0.8333, 0.6667, 0.4175], ["C", 0.8333, 0.1667, 0.4175], ["Si", 1.0, 0.5, 0.3764], ["Si", 0.1667, 0.8333, 0.3764], ["Si", 0.0, 0.0, 0.3764], ["Si", 0.1667, 0.3333, 0.3764], ["Si", 0.3333, 0.6667, 0.3764], ["Si", 0.3333, 0.1667, 0.3764], ["Si", 0.5, 0.5, 0.3764], ["Si", 0.6667, 0.8333, 0.3764], ["Si", 0.5, 1.0, 0.3764], ["Si", 0.6667, 0.3333, 0.3764], ["Si", 0.8333, 0.6667, 0.3764], ["Si", 0.8333, 0.1667, 0.3764], ["C", 0.1667, 0.6667, 0.3627], ["C", 0.3333, 0.0, 0.3627], ["C", 0.1667, 0.1667, 0.3627], ["C", 0.3333, 0.5, 0.3627], ["C", 0.5, 0.8333, 0.3627], ["C", 0.5, 0.3333, 0.3627], ["C", 0.6667, 0.6667, 0.3627], ["C", 0.8333, 0.0, 0.3627], ["C", 0.6667, 0.1667, 0.3627], ["C", 0.8333, 0.5, 0.3627], ["C", 0.0, 0.8333, 0.3627], ["C", 0.0, 0.3333, 0.3627], ["H", 0.1667, 0.6667, 0.3394], ["H", 0.3333, 0.0, 0.3394], ["H", 0.1667, 0.1667, 0.3394], ["H", 0.3333, 0.5, 0.3394], ["H", 0.5, 0.8333, 0.3394], ["H", 0.5, 0.3333, 0.3394], ["H", 0.6667, 0.6667, 0.3394], ["H", 0.8333, 0.0, 0.3394], ["H", 0.6667, 0.1667, 0.3394], ["H", 0.8333, 0.5, 0.3394], ["H", 0.0, 0.8333, 0.3394], ["H", 0.0, 0.3333, 0.3394], ["Si", 0.9979, 0.4997, 0.002], ["Si", 0.1658, 0.832, 0.0039], ["Si", 0.005, 0.9995, 0.0012], ["Si", 0.1672, 0.3333, 0.9988], ["Si", 0.3294, 0.6654, 0.9984], ["Si", 0.3331, 0.1647, 0.0004], ["Si", 0.5012, 0.5071, 0.9994], ["Si", 0.6733, 0.8385, 0.9998], ["Si", 0.498, 0.9979, 0.9979], ["Si", 0.6649, 0.3372, 0.9994], ["Si", 0.8317, 0.6671, 0.9999], ["Si", 0.8343, 0.1687, 0.9988], ["C", 0.1664, 0.6651, 0.0148], ["C", 0.3347, 0.9997, 0.014], ["C", 0.1689, 0.1687, 0.0137], ["C", 0.3323, 0.5011, 0.0129], ["C", 0.5004, 0.8328, 0.0119], ["C", 0.4984, 0.3364, 0.0129], ["C", 0.6682, 0.6696, 0.0133], ["C", 0.8375, 0.0041, 0.0135], ["C", 0.6653, 0.1671, 0.012], ["C", 0.8317, 0.5009, 0.014], ["C", 0.9981, 0.8311, 0.015], ["C", 0.0004, 0.3336, 0.013], ["Si", 0.167, 0.6658, 0.0552], ["Si", 0.3343, 0.0003, 0.0549], ["Si", 0.1673, 0.1676, 0.0546], ["Si", 0.333, 0.5001, 0.0541], ["Si", 0.4999, 0.833, 0.0538], ["Si", 0.4993, 0.334, 0.0542], ["Si", 0.667, 0.667, 0.0545], ["Si", 0.8339, 0.0009, 0.0545], ["Si", 0.6662, 0.1663, 0.0538], ["Si", 0.8327, 0.5001, 0.0548], ["Si", 0.9988, 0.8324, 0.0553], ["Si", 0.0001, 0.3329, 0.0544], ["C", 0.1667, 0.5, 0.0682], ["C", 0.3333, 0.8333, 0.0682], ["C", 0.1667, 1.0, 0.0682], ["C", 0.3333, 0.3333, 0.0682], ["C", 0.5, 0.6667, 0.0682], ["C", 0.5, 0.1667, 0.0682], ["C", 0.6667, 0.5, 0.0682], ["C", 0.8333, 0.8333, 0.0682], ["C", 0.6667, 1.0, 0.0682], ["C", 0.8333, 0.3333, 0.0682], ["C", 0.0, 0.6667, 0.0682], ["C", 0.0, 0.1667, 0.0682], ["Si", 0.1667, 0.5, 0.1093], ["Si", 0.3333, 0.8333, 0.1093], ["Si", 0.1667, 1.0, 0.1093], ["Si", 0.3333, 0.3333, 0.1093], ["Si", 0.5, 0.6667, 0.1093], ["Si", 0.5, 0.1667, 0.1093], ["Si", 0.6667, 0.5, 0.1093], ["Si", 0.8333, 0.8333, 0.1093], ["Si", 0.6667, 1.0, 0.1093], ["Si", 0.8333, 0.3333, 0.1093], ["Si", 0.0, 0.6667, 0.1093], ["Si", 0.0, 0.1667, 0.1093], ["C", 0.1667, 0.6667, 0.123], ["C", 0.3333, 0.0, 0.123], ["C", 0.1667, 0.1667, 0.123], ["C", 0.3333, 0.5, 0.123], ["C", 0.5, 0.8333, 0.123], ["C", 0.5, 0.3333, 0.123], ["C", 0.6667, 0.6667, 0.123], ["C", 0.8333, 0.0, 0.123], ["C", 0.6667, 0.1667, 0.123], ["C", 0.8333, 0.5, 0.123], ["C", 0.0, 0.8333, 0.123], ["C", 0.0, 0.3333, 0.123], ["Si", 0.1667, 0.6667, 0.164], ["Si", 0.3333, 0.0, 0.164], ["Si", 0.1667, 0.1667, 0.164], ["Si", 0.3333, 0.5, 0.164], ["Si", 0.5, 0.8333, 0.164], ["Si", 0.5, 0.3333, 0.164], ["Si", 0.6667, 0.6667, 0.164], ["Si", 0.8333, 0.0, 0.164], ["Si", 0.6667, 0.1667, 0.164], ["Si", 0.8333, 0.5, 0.164], ["Si", 0.0, 0.8333, 0.164], ["Si", 0.0, 0.3333, 0.164], ["C", 1.0, 0.5, 0.1776], ["C", 0.1667, 0.8333, 0.1776], ["C", 0.0, 0.0, 0.1776], ["C", 0.1667, 0.3333, 0.1776], ["C", 0.3333, 0.6667, 0.1776], ["C", 0.3333, 0.1667, 0.1776], ["C", 0.5, 0.5, 0.1776], ["C", 0.6667, 0.8333, 0.1776], ["C", 0.5, 1.0, 0.1776], ["C", 0.6667, 0.3333, 0.1776], ["C", 0.8333, 0.6667, 0.1776], ["C", 0.8333, 0.1667, 0.1776], ["Si", 1.0, 0.5, 0.2187], ["Si", 0.1667, 0.8333, 0.2187], ["Si", 0.0, 0.0, 0.2187], ["Si", 0.1667, 0.3333, 0.2187], ["Si", 0.3333, 0.6667, 0.2187], ["Si", 0.3333, 0.1667, 0.2187], ["Si", 0.5, 0.5, 0.2187], ["Si", 0.6667, 0.8333, 0.2187], ["Si", 0.5, 1.0, 0.2187], ["Si", 0.6667, 0.3333, 0.2187], ["Si", 0.8333, 0.6667, 0.2187], ["Si", 0.8333, 0.1667, 0.2187], ["C", 0.1667, 0.6667, 0.2324], ["C", 0.3333, 0.0, 0.2324], ["C", 0.1667, 0.1667, 0.2324], ["C", 0.3333, 0.5, 0.2324], ["C", 0.5, 0.8333, 0.2324], ["C", 0.5, 0.3333, 0.2324], ["C", 0.6667, 0.6667, 0.2324], ["C", 0.8333, 0.0, 0.2324], ["C", 0.6667, 0.1667, 0.2324], ["C", 0.8333, 0.5, 0.2324], ["C", 0.0, 0.8333, 0.2324], ["C", 0.0, 0.3333, 0.2324], ["H", 0.1667, 0.6667, 0.2556], ["H", 0.3333, 0.0, 0.2556], ["H", 0.1667, 0.1667, 0.2556], ["H", 0.3333, 0.5, 0.2556], ["H", 0.5, 0.8333, 0.2556], ["H", 0.5, 0.3333, 0.2556], ["H", 0.6667, 0.6667, 0.2556], ["H", 0.8333, 0.0, 0.2556], ["H", 0.6667, 0.1667, 0.2556], ["H", 0.8333, 0.5, 0.2556], ["H", 0.0, 0.8333, 0.2556], ["H", 0.0, 0.3333, 0.2556], ["La", 0.8734, 0.9183, 0.7558], ["O", 0.8284, 0.6559, 0.6301], ["O", 0.3967, 0.7741, 0.8659], ["La", 0.1226, 0.1871, 0.8086], ["O", 0.06, 0.702, 0.9129], ["O", 0.0979, 0.1756, 0.7556], ["La", 0.8838, 0.2606, 0.863], ["La", 0.071, 0.1809, 0.6582], ["O", 0.8546, 0.3773, 0.9032], ["La", 0.7751, 0.271, 0.6633], ["O", 0.2344, 0.8262, 0.6993], ["O", 0.2839, 0.2802, 0.8588], ["O", 0.5052, 0.5277, 0.9636], ["O", 0.1883, 0.683, 0.8057], ["O", 0.29, 0.4671, 0.8098], ["O", 0.5823, 0.4829, 0.8425], ["O", 0.9381, 0.7634, 0.7306], ["O", 0.7776, 0.1054, 0.7521], ["O", 0.6354, 0.5873, 0.6906], ["O", 0.9052, 0.181, 0.6911], ["La", 0.2747, 0.9649, 0.9306], ["O", 0.5505, 0.8391, 0.6864], ["O", 0.3236, 0.175, 0.6307], ["O", 0.3168, 0.6621, 0.9626], ["O", 0.2233, 0.9595, 0.7641], ["La", 0.7882, 0.8534, 0.8449], ["La", 0.1243, 0.6119, 0.6673], ["La", 0.7659, 0.2761, 0.7876], ["O", 0.4038, 0.7858, 0.7522], ["La", 0.6626, 0.1968, 0.9317], ["O", 0.9251, 0.9411, 0.8025], ["La", 0.766, 0.5587, 0.899], ["O", 0.4882, 0.9923, 0.9618], ["O", 0.7328, 0.496, 0.7891], ["Ga", 0.3506, 0.0562, 0.7934], ["O", 0.5505, 0.3439, 0.9022], ["Ga", 0.1377, 0.4984, 0.8165], ["O", 0.4559, 0.0446, 0.8919], ["Ga", 0.9988, 0.6713, 0.9511], ["O", 0.0413, 0.2476, 0.9033], ["O", 0.894, 0.6691, 0.8511], ["Ga", 0.1245, 0.1668, 0.8803], ["O", 0.6655, 0.8335, 0.6294], ["La", 0.5168, 0.7419, 0.9316], ["O", 0.5063, 0.9937, 0.6325], ["La", 0.5174, 0.5123, 0.7887], ["La", 0.4103, 0.5512, 0.8604], ["O", 0.8372, 0.6685, 0.9633], ["O", 0.8376, 0.1712, 0.9627], ["O", 0.5733, 0.7253, 0.8197], ["O", 0.3414, 0.521, 0.9093], ["Ga", 0.5502, 0.9568, 0.8739], ["La", 0.1468, 0.7281, 0.7462], ["La", 0.5608, 0.0036, 0.7272], ["La", 0.762, 0.5333, 0.7299], ["O", 0.3655, 0.2347, 0.7972], ["O", 0.9774, 0.0912, 0.8535], ["Ga", 0.5119, 0.8324, 0.6476], ["La", 0.0082, 0.3191, 0.7307], ["O", 0.994, 0.5076, 0.9659], ["O", 0.3336, 0.153, 0.9646], ["O", 0.6877, 0.9949, 0.903], ["O", 0.2585, 0.1817, 0.6881], ["O", 0.543, 0.1691, 0.695], ["O", 0.9284, 0.4588, 0.7545], ["O", 0.6936, 0.8516, 0.9643], ["La", 0.3697, 0.3412, 0.9343], ["O", 0.6425, 0.3261, 0.6306], ["O", 0.1674, 0.3317, 0.963], ["O", 0.2065, 0.5162, 0.7079], ["O", 0.645, 0.7124, 0.754], ["O", 0.6608, 0.0249, 0.8405], ["O", 0.9746, 0.4725, 0.6308], ["La", 0.1081, 0.4657, 0.9267], ["O", 0.1653, 0.8215, 0.6329], ["La", 0.9015, 0.029, 0.9332], ["O", 0.5243, 0.0825, 0.7777], ["La", 0.1578, 0.7497, 0.8561], ["O", 0.1581, 0.8197, 0.9683], ["O", 0.8518, 0.1614, 0.6301], ["La", 0.7987, 0.778, 0.6626], ["O", 0.1811, 0.3651, 0.6297], ["O", 0.0202, 0.9925, 0.9664], ["O", 0.4704, 0.4188, 0.7399], ["Ga", 0.7607, 0.5168, 0.8286], ["La", 0.4725, 0.2243, 0.856], ["O", 0.8936, 0.4855, 0.6922], ["La", 0.4585, 0.6272, 0.719], ["O", 0.3424, 0.6823, 0.6322], ["La", 0.3198, 0.0057, 0.6649], ["O", 0.7325, 0.3351, 0.8385], ["O", 0.5065, 0.5202, 0.6294], ["O", 0.6621, 0.7016, 0.8909], ["O", 0.3288, 0.9755, 0.8298], ["O", 0.9822, 0.3141, 0.8101], ["La", 0.4944, 0.3738, 0.6628], ["O", 0.9846, 0.975, 0.631], ["La", 0.461, 0.845, 0.804], ["La", 0.3009, 0.1806, 0.7365], ["O", 0.1165, 0.5094, 0.8572], ["O", 0.6608, 0.3473, 0.9643], ["O", 0.1439, 0.0447, 0.9046]]}, "definitions": "The barrier for holes is the channel's valence edge less the insulator's, and that for electrons is the insulator's conduction edge less the channel's. By our own rule, the glass's valence edge passes over one filled level for every 20 anions, which in oxides usually puts it 0.2 to 0.7 eV under the highest, and with nitrogen can put it further. Its conduction edge passes over up to as many empty levels that are spread over fewer than ten atoms.", "run_times": ["r²SCAN and HSE06 on the channel's crystal (8 atoms): 8 s on 16 vCPUs (Intel Xeon).", "melt, quench and vibrations of the glass with PET-MAD, 6 runs (100 atoms): 1,781 to 2,441 s each on 4 vCPUs (AMD EPYC).", "r²SCAN relaxation of the glass in the DFT code, 6 runs (100 atoms): 227 to 1,000 s each on 16 vCPUs (AMD EPYC, Intel Xeon).", "levels of the glass in the DFT code, once with HSE06 and twice with dielectric-dependent PBE0, 6 runs (100 atoms): 299 to 609 s each on 16 vCPUs (AMD EPYC).", "melt and quench of the insulator on the channel with PET-MAD, 10 runs (270 atoms): 786 to 2,167 s each on 16 vCPUs (AMD EPYC, Intel Xeon).", "r²SCAN relaxation of the stack in the DFT code, 10 runs (366 atoms): 319 to 1,070 s each on 16 vCPUs (AMD EPYC, Intel Xeon)."]}